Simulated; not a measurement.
{"formula": "RbAgHCl3", "space_group": "C2/m", "property": "effective masses", "method": {"name": "r²SCAN+rVV10 without spin–orbit coupling or phonons, as the bare bands' conductivity masses, averaged over each edge's carriers at 300 K", "program": "The DFT code and BoltzTraP2 26.3.1", "known_error": "In our tests against HSE06 with spin–orbit coupling, r²SCAN's mean masses were 8% off for the electrons of 12 semiconductors and 13% off for the holes of nine, which were mostly too light."}, "notes": ["A carrier's mass is the harmonic mean over directions.", "The distance to the next band is the least at one k-point, among the states within 0.1 eV of the edge.", "Coordinates of k are in the reciprocal axes of the conventional cell.", "The remaining notes are on the crystal's structure and ground state.", "r²SCAN+rVV10 puts Cu's and Ag's filled d levels too high, so such a compound's gap is typically 1 to 2 eV too narrow, and can close."], "values": {"electron_mass_mₑ": 0.71, "electron_masses_by_direction_mₑ": {"at 10° from c": 0.49, "along b": 0.88, "at 10° from the normal to the bc plane": 0.96}, "electron_density_of_states_mass_mₑ": 0.71, "effective_density_of_conduction_states_at_300_K_per_cm3": 1.5e+19, "conduction_bottom_at": "Γ", "distance_to_the_next_conduction_band_eV": 1.03, "hole_mass_mₑ": 1.8, "hole_masses_by_direction_mₑ": {"along b": 0.91, "at 3° from c": 1.9, "at 3° from the normal to the bc plane": 14}, "hole_density_of_states_mass_mₑ": 2.4, "effective_density_of_valence_states_at_300_K_per_cm3": 9.3e+19, "valence_top_at": "zone-boundary point k = (1, 0, −0.5)", "distance_to_the_next_valence_band_eV": 0.18}, "structure": {"cell": {"a": 11.515, "b": 7.235, "c": 7.954, "beta": 112.67}, "sites": [["Rb", "4i", 0.1975, 0, 0.673], ["Ag", "4g", 0, 0.2126, 0], ["H", "4i", 0.3993, 0, 0.2289], ["Cl", "4i", 0.2762, 0, 0.1449], ["Cl", "8j", 0.0538, 0.2509, 0.3131]], "relaxed_in": "r²SCAN+rVV10", "starting_structure": "a calculated one from the Alexandria database"}, "ground_state": {"method": "r²SCAN+rVV10", "program": "dft", "energy_above_hull_meV_per_atom": 89, "magnetic_order": "none"}, "run_times": {"this_property": ["r²SCAN+rVV10 single point with band energies, 5 runs (12 atoms, 30 k-points): from 7 s (bands at 55 k-points) to 20 s (bands at 320 k-points) on 16 vCPUs (Intel Xeon), summing to 71 s.", "BoltzTraP2, band interpolation and Boltzmann transport (12 atoms, 3 bands, 542 irreducible k-points): 8 s on 4 vCPUs (Intel Xeon).", "Together these used 19 vCPU-minutes."]}}